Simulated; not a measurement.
{"formula": "Pd4Ag", "space_group": "Immm", "property": "electric field gradients and quadrupole couplings", "method": {"name": "r²SCAN", "program": "our DFT code", "known_error": "In our tests on 74 crystals, none a known magnet or with a U, 83 quadrupole couplings lay typically 10% from the measured ones, but small ones can be far off, and in four salts with nearly degenerate d orbitals Fe's Mössbauer splittings were mostly 1.6 to 3 times too large."}, "notes": ["The gradients are for atoms at rest. Vzz is the tensor's principal value of largest size. A coupling is the size of eQVzz/h, for the isotope's tabulated quadrupole moment Q (Stone, IAEA, INDC(NDS)-0833, 2021). A site's number counts its element's sites in the structure's order.", "The gradients are those of the magnetic state, whose order, uneven filling of the orbitals or slight distortion can give a site a gradient or an asymmetry that the structure's symmetry forbids. Where it makes a site's atoms differ, the largest is given. An NQR line leaves out the hyperfine field of that order, which would split it."], "caution": "Some of these results are doubtful; see the notes after them.", "values": {"sites": {"Pd1": {"Vzz_1e21_V_per_m2": 1.2, "asymmetry": 0.33, "Vzz_axis": "along b", "isotope": "105Pd", "quadrupole_coupling_size_MHz": 19.2, "highest_NQR_line_MHz": 5.64}, "Pd2": {"Vzz_1e21_V_per_m2": 1.37, "asymmetry": 0.64, "Vzz_axis": "along a (towards a neighbouring Pd)", "isotope": "105Pd", "quadrupole_coupling_size_MHz": 21.9, "highest_NQR_line_MHz": 6.15}, "Ag": {"Vzz_1e21_V_per_m2": 1.28, "asymmetry": 0.15}}}, "structure": {"cell": {"a": 2.789, "b": 3.939, "c": 13.995}, "sites": [["Pd", "4i", 0, 0, 0.2014], ["Pd", "4i", 0, 0, 0.3978], ["Ag", "2a", 0, 0, 0]], "relaxed_in": "r²SCAN", "starting_structure": "a calculated one from the Alexandria database"}, "ground_state": {"method": "r²SCAN", "program": "our DFT code", "energy_above_hull_meV_per_atom": 17, "magnetic_order": "ferromagnetic", "kind_of_order_is_decided_in_this_method": false}, "notes_on_the_results": {"notes": ["By Löwdin's projections, Pd1's d orbitals hold 9.29 electrons, and dxy + dx²−y² − (dxz + dyz)/2 − dz² is +0.04, with z along the axis of Vzz; Pd2's d orbitals hold 9.37 electrons, and dxy + dx²−y² − (dxz + dyz)/2 − dz² is +0.04, with z along the axis of Vzz. These counts move charge from anions to cations, so they compare only between sites with like neighbours, and to about 0.03 electron. A positive imbalance makes Vzz more positive, but uneven p orbitals, which aren't counted, often outweigh it.", "The gradient at Pd1 and Pd2 is what is left of large parts that cancel. In our repeats of gradients over 0.3 × 10²¹ V/m² that passed our other checks, our DFT code's and VASP's sizes differed by over a quarter at 3 of 36 sites of Pd and 12 of 55 of Pt.", "At Ag, a coarser mesh of k-points may change the gradient by up to a quarter, or by 0.04 × 10²¹ V/m² where it is small.", "The remaining notes are on the crystal's structure and ground state.", "The magnetic order is undecided, since the lowest states are too close to rank with confidence. DFT often gives a metal weak moments that the real one lacks, so this one's may not be real."]}, "run_times": {"this_property": ["Our DFT code, r²SCAN single point with electric field gradients, 2 runs (5 atoms, spin-polarised): 41 s (2,688 k-points) and 63 s (5,145 k-points) on 16 vCPUs (AMD EPYC).", "Our DFT code, r²SCAN single point (5 atoms, 1,200 k-points, spin-polarised): 2.3 min on 4 vCPUs (Intel Xeon).", "Together these used 37 vCPU-minutes."]}}